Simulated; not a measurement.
{"formula": "ZrNb4Mo", "space_group": "C2/m", "property": "electric field gradients and quadrupole couplings", "method": {"name": "r²SCAN", "program": "dft", "known_error": "In our tests on 74 crystals, 83 quadrupole couplings of various elements lay typically 10% from the measured ones, and within 25% four times in five, though small ones can be far off."}, "notes": ["The gradients are for atoms at rest. Vzz is the tensor's principal value of largest size. A coupling is the size of eQVzz/h, for the isotope's tabulated quadrupole moment Q (Stone, IAEA, INDC(NDS)-0833, 2021). A site's number counts its element's sites in the structure's order."], "caution": "Some of these results are doubtful; see the notes after them.", "structure": {"cell": {"a": 9.946, "b": 4.727, "c": 5.601, "beta": 123.61}, "sites": [["Zr", "2a", 0, 0, 0], ["Nb", "4i", 0.3182, 0, 0.6554], ["Nb", "4i", 0.3455, 0, 0.183], ["Mo", "2c", 0, 0, 0.5]], "relaxed_in": "r²SCAN", "starting_structure": "a calculated one from the Alexandria database"}, "values": {"sites": {"Zr": {"Vzz_1e21_V_per_m2": 2.63, "asymmetry": 0.27, "isotope": "91Zr", "quadrupole_coupling_size_MHz": 11.2, "highest_NQR_line_MHz": 3.31}, "Nb1": {"Vzz_1e21_V_per_m2": -3.16, "asymmetry": 0.88, "Vzz_axis": "along a", "isotope": "93Nb", "quadrupole_coupling_size_MHz": 24.4, "highest_NQR_line_MHz": 3.81}, "Nb2": {"Vzz_1e21_V_per_m2": 3.45, "asymmetry": 0.49, "Vzz_axis": "at 20° to its shortest bond (to Nb)", "isotope": "93Nb", "quadrupole_coupling_size_MHz": 26.7, "highest_NQR_line_MHz": 4.36}, "Mo": {"Vzz_1e21_V_per_m2": 4.78, "asymmetry": 0.42, "isotope": "95Mo", "quadrupole_coupling_size_MHz": 2.54, "highest_NQR_line_MHz": 0.739}}}, "ground_state": {"method": "r²SCAN", "program": "dft", "energy_above_hull_meV_per_atom": 58, "magnetic_order": "none"}, "notes_on_the_results": {"notes": ["By Löwdin's projections, Nb1's d orbitals hold 4.39 electrons, and dxy + dx²−y² − (dxz + dyz)/2 − dz² is +0.05, with z along the axis of Vzz; Nb2's d orbitals hold 4.29 electrons, and dxy + dx²−y² − (dxz + dyz)/2 − dz² is −0.07, with z along the axis of Vzz. These counts move charge from anions to cations, so they compare only between sites with like neighbours, and to about 0.03 electron. A positive imbalance makes Vzz more positive, but uneven p orbitals, which aren't counted, often outweigh it.", "At Zr and Mo, a coarser mesh of k-points may change the gradient by up to a quarter, or by 0.04 × 10²¹ V/m² where it is small.", "Where the asymmetry is near 1, Vzz's sign and axis say little."]}, "run_times": {"this_property": ["r²SCAN single point with electric field gradients, 2 runs (6 atoms): 13 s (1,728 k-points) and 24 s (3,888 k-points) on 16 vCPUs (AMD EPYC).", "r²SCAN single point (6 atoms, 864 k-points): 31 s on 4 vCPUs (AMD EPYC).", "Together these used 12 vCPU-minutes."]}}